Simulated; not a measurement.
{"formula": "Sr2Zn3Ga5", "space_group": "Ibam", "property": "Bader charges", "method": {"name": "r²SCAN, with Bader's analysis of the density", "program": "our DFT code", "known_error": "In our tests on over 100 crystals, our DFT code's and VASP's mean charges of an element differed by 0.01 e in the median, and by about 0.3 e at most, in perchlorates, where our DFT code's match a calculation with all the electrons."}, "notes": ["Sites are numbered by element in the order of the structure's list, and are given only where an element's atoms differ by 0.05 e or more.", "A Bader charge is not an oxidation state: in a salt it's usually smaller, and in an alloy it also counts how the atoms share the space.", "Our own script averages the atoms' charges, and gives any maximum of the density on a bond between two like atoms of a non-metal or metalloid to those atoms.", "Electrons between the atoms, as in an electride, count as an atom's unless the density has a maximum there."], "values": {"mean_charges_e": {"Sr": 1.36, "Zn": -0.28, "Ga": -0.38}, "charges_of_unlike_sites_e": {"Zn1": -0.12, "Zn2": -0.36, "Ga1": -0.3, "Ga2": -0.27, "Ga3": -0.53}, "mean_basin_volumes_Å3": {"Sr": 19.0, "Zn": 19.0, "Ga": 21.5}}, "structure": {"cell": {"a": 10.907, "b": 12.183, "c": 6.093}, "sites": [["Sr", "8j", 0.2493, 0.3745, 0], ["Zn", "4a", 0, 0, 0.25], ["Zn", "8j", 0.1329, 0.6243, 0], ["Ga", "4b", 0.5, 0, 0.25], ["Ga", "8g", 0, 0.2484, 0.25], ["Ga", "8j", 0.1356, 0.1238, 0]], "relaxed_in": "r²SCAN", "starting_structure": "a calculated one from the Alexandria database"}, "ground_state": {"method": "r²SCAN", "program": "our DFT code", "energy_above_hull_meV_per_atom": 5, "magnetic_order": "none"}, "run_times": {"this_property": ["Our DFT code, r²SCAN single point with Bader charges (20 atoms, 256 k-points): 28 s on 16 vCPUs (AMD EPYC)."]}}